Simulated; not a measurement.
{"step": "Ga• + H₂ → Ga–H + H", "site": "a dangling bond on Ga, backed by three As", "place": "0.8 Å into the In₀.₅Ga₀.₅As from interface 2, the lower (110) face of In₀.₅Ga₀.₅As under Al₂O₃", "stack": "Al₂O₃ on In₀.₅Ga₀.₅As(110)", "series": ["a molecule that passivates one dangling bond and frees an H atom (at H118, a dangling bond on Ga, backed by three As) in a stack of Al₂O₃ on In₀.₅Ga₀.₅As(110), by the molecule", "the step X• + H₂ → X–H + H (X is the site's own atom), at the dangling bonds in a stack of Al₂O₃ on In₀.₅Ga₀.₅As(110)"], "model": "The clean cell has 262 atoms and is 11.8 × 12.5 Å in the plane. It repeats 18 Å of In₀.₅Ga₀.₅As and 12 Å of amorphous Al₂O₃, with no vacuum. The cell is a periodic stack of 18 Å of In₀.₅Ga₀.₅As(110), at its own r²SCAN lattice in the plane, and 12 Å of amorphous Al₂O₃, of about 3.2 g/cm³. The alloy is ordered, with In and Ga in alternate (110) planes, and Ga in the outer ones. The channel's two faces have 8 Ga–O, 4 As–Al, 2 Ga–H and 2 As–H bonds. The film has just enough oxygen to close every shell. The learned potentials NEP89 and PET-MAD melted the film and cooled it over about 110 ps, with restraints that kept the faces' chosen bonds, the layers and a small dipole, and kept it from crystallising. It was chosen from several such quenches for a clean gap and a weak field in the channel, in r²SCAN. r²SCAN made and undid 12 defects in it, to let it settle, and relaxed its atoms and its period. A real interface has many local structures, and this is only one model. Its faces' As was allowed to bond to the film's metal but not to O, which sets a large dipole. Six As and two Ga atoms there are threefold. In HSE06 the film's bands, and probably its defects' levels with them, lie 1.5 eV lower against the channel than on a cation-terminated (001) face, and the barrier for electrons is 1.2 eV in place of 2.8. Measured barriers are nearer the latter.", "method": "Plane-wave PAW DFT in our DFT code, with waves that fade out about a cutoff of 510 eV and end at 561, the one k-point (¼, ¼, ¼) and 0.01 eV of Gaussian smearing. A model of springs sketched routes for this step, with its possible partners and the sides from which they meet. A learned potential followed those, and proposed 3 routes. The meta-GGA r²SCAN took a single point at each one's top, and relaxed the ends of each, with all atoms free in a fixed lattice. It ran a climbing-image nudged elastic band of five inner images on 2 of them, and the one with about the lowest top is given, with a preference for the named bonds and for low ends. The screened hybrid HSE06 then relaxed that route's ends and band again. The values in the double range-separated hybrid HISS and the long-range corrected hybrid LC-ωPBE are single points on HSE06's structures. The values in r²SCAN+rVV10 and the GGA RPBE are single points on r²SCAN's structures. The periodic images of each stage's fitted dipole are removed by this study's own model of layered dielectrics. Every functional's start, top and end were solved with a search for lower electronic states. This is one step at one site of one model, and another mechanism can be lower. The energies have no vibrations, tunnelling or temperature.", "known_errors": "Against 10 measured activation energies of H₂'s reaction with dangling bonds and of the H's loss, with zero-point terms, HSE06 was 0.35 eV off on average (16% of their size). That missed our marks, but beat predicting no change between like cases. The others' mean misses were: HISS 0.36 eV (17%), r²SCAN 0.39 eV (18%). At the Si and Ge of a channel, its barriers counted from H₂ in the gas were on average 0.33 eV too low (21%), and its energies to free an H atom 0.48 eV too high (18%). Some of the measured barriers count from H₂ dissolved in the oxide, which could move that first error by 0.1 eV (6%) either way. Those are all in Si, SiGe, SiC or SiO₂, and no other material's, passivant's or step's energy was checked. In 162 cases drawn at random, a wider search from another seed found a top over 0.1 eV lower in r²SCAN for 11, by up to 1.05 eV (65% of its barrier). In 124 cases, VASP's r²SCAN barrier on the same structures differed by 0.01 eV on average (0.9%). A site alone was relaxed once from the clean stack's structure, with no search for lower forms. ", "notes": ["In HSE06 and r²SCAN the H that is given off ends bonded to As7, and not as a free atom.", "In HSE06 and r²SCAN an atom over 5 Å away moves by over 0.4 Å between the ends, so the energies may include a change in the stack itself.", "In r²SCAN another route's end, with the products placed otherwise, lies 0.14 eV under this one's, so the barrier from there is that much higher.", "In HSE06, HISS, LC-ωPBE, r²SCAN, r²SCAN+rVV10 and RPBE the start has spin or a change of bonds elsewhere in the stack. Its energy then depends on this thin cell, so no barrier or reaction energy uses it.", "In HSE06, HISS, LC-ωPBE, r²SCAN and r²SCAN+rVV10 the top has spin or a change of bonds elsewhere in the stack. Its energy then depends on this thin cell, so no barrier or reaction energy uses it.", "In HSE06, HISS, LC-ωPBE, r²SCAN, r²SCAN+rVV10 and RPBE the end has spin or a change of bonds elsewhere in the stack. Its energy then depends on this thin cell, so no barrier or reaction energy uses it.", "In RPBE the top has a hole in the stack's own bands, or on atoms further from the site. Its energy then may depend on this thin cell, so no barrier or reaction energy uses it."], "conventions": "The reaction energy is the end's less the start's. Each is this route's own local minimum, with the reactants or the products side by side, and their lowest form can lie well under it. Atoms keep their numbers in the clean stack, but for added ones and the site's own H, which follow those, and z runs across the layers. Each near atom is given in one periodic image, so a bond may cross the cell's edge. An IAO charge is an atom's charge in our DFT code's intrinsic atomic orbitals.", "bonds_in_HSE06": {"broken": ["As7–Ga8", "H263–H264"], "formed": ["Ga5–H263", "As7–H264", "Ga8–O170"]}, "reaction_energy_between_the_separated_parts_eV": {"HSE06": 1.49, "HISS": 1.4, "LC-ωPBE": 1.21, "r²SCAN": 1.58, "r²SCAN+rVV10": 1.55, "RPBE": 1.77}, "paths": {"HSE06": {"distance_along_it_angstrom": [0.0, 0.83, 1.59, 2.45, 3.43, 3.99, 4.66], "uncorrected_energy_eV": [0.0, 0.04, 0.01, 0.13, 0.88, 0.54, 0.42], "lengths_angstrom": {"Ga5–H263": [2.62, 2.7, 2.83, 2.48, 1.77, 1.58, 1.58], "As7–Ga8": [2.55, 2.55, 2.55, 2.58, 3.28, 3.48, 3.54], "As7–H264": [3.85, 3.41, 3.33, 2.77, 1.86, 1.55, 1.53], "Ga8–O170": [2.72, 2.7, 2.68, 2.55, 2.26, 2.13, 2.1], "H263–H264": [0.75, 0.75, 0.75, 0.75, 1.04, 1.72, 2.2]}}, "r²SCAN": {"distance_along_it_angstrom": [0.0, 0.67, 1.39, 1.97, 2.71, 3.46, 4.59], "uncorrected_energy_eV": [0.0, 0.04, 0.02, 0.04, 0.23, 0.75, 0.35], "lengths_angstrom": {"Ga5–H263": [2.6, 2.64, 2.7, 2.71, 2.27, 1.76, 1.57], "As7–Ga8": [2.55, 2.56, 2.56, 2.57, 2.65, 3.31, 3.53], "As7–H264": [3.87, 3.47, 3.31, 3.08, 2.6, 1.86, 1.53], "Ga8–O170": [2.69, 2.67, 2.66, 2.55, 2.44, 2.22, 2.09], "H263–H264": [0.75, 0.75, 0.75, 0.75, 0.76, 1.04, 2.22]}}}, "hydrogen's_vibrations_in_r²SCAN": {"moving_atoms_with_all_others_held": ["H263", "H264"], "harmonic_modes_per_cm": {"start": [110, 234, 292, 379, 411, 4269], "top": ["660i", 521, 730, 950, 999, 1290], "end": [537, 576, 585, 628, 1845, 2073]}, "zero_point_energy_to_add_eV": {"barrier": {"H": -0.075, "D": -0.053}, "reverse_barrier": {"H": -0.109, "D": -0.077}, "reaction_energy": {"H": 0.034, "D": 0.024}}}, "electrons_in_HSE06": {"gap of In₀.₅Ga₀.₅As, eV": 0.52, "start": {"iao_charges": {"H263": 0.01, "H264": 0.03, "Ga5": 0.22}, "hirshfeld_spins": {"Ga8": 0.33, "As7": 0.11, "As20": 0.09, "O170": 0.06}}, "top": {"iao_charges": {"H263": -0.1, "H264": 0.07, "Ga5": 0.12}, "hirshfeld_spins": {"Ga8": 0.3, "As20": 0.15, "As9": 0.08}}, "end": {"iao_charges": {"H263": -0.13, "H264": 0.03, "Ga5": 0.07}, "hirshfeld_spins": {"Ga8": 0.37, "As20": 0.17, "As9": 0.08}}}, "ends_in_HSE06": {"start": [{"atom": "H263", "bonds_angstrom": {"H264": 0.751}}, {"atom": "H264", "bonds_angstrom": {"H263": 0.751}}, {"atom": "Ga5", "bonds_angstrom": {"As17": 2.431, "As6": 2.465, "As1": 2.471}, "bond_angles_degrees": [114.4, 122.2, 122.3]}], "end": [{"atom": "H263", "bonds_angstrom": {"Ga5": 1.575}}, {"atom": "H264", "bonds_angstrom": {"As7": 1.528}}, {"atom": "Ga5", "bonds_angstrom": {"H263": 1.575, "As17": 2.492, "As6": 2.523, "As1": 2.545}, "bond_angles_degrees": [105.0, 106.6, 106.8, 108.9, 114.3, 114.7]}]}, "near_atoms_in_HSE06_angstrom": {"start": {"H264": [-0.99, 0.72, -1.0], "H263": [-0.82, 1.22, -0.47], "As7": [1.97, -1.24, 0.48], "Ga5": [-2.91, 0.69, 1.03], "Al221": [0.82, -2.03, -1.54], "In24": [0.42, -1.36, 2.58], "As17": [-1.18, 0.71, 2.73], "O207": [-0.7, -2.78, -1.37], "As12": [1.7, 2.82, 0.2], "Ga11": [3.18, 0.95, 0.65], "O202": [-0.76, 0.06, -3.27], "O213": [1.61, -1.05, -2.91], "In21": [0.45, 2.77, 2.5], "As1": [-4.0, -1.4, 0.28], "Al128": [0.71, -0.06, -4.09], "Al255": [-2.34, 0.25, -3.78], "O233": [-3.21, 1.59, -2.95], "As6": [-4.03, 2.75, 0.27], "O117": [-1.37, 4.21, -1.96], "Al257": [-2.36, 3.19, -2.93], "Ga8": [3.49, -3.28, 0.66], "Ga27": [-2.56, 0.68, 4.79], "In18": [-5.47, -1.38, 2.51], "In15": [-5.46, 2.73, 2.53], "O170": [4.82, -4.88, -1.09]}, "top, those over 0.1 Å from the start": {"H264": [0.0, 0.0, 0.0], "H263": [-0.96, 0.38, -0.15], "As7": [1.57, -0.91, 0.38], "Ga5": [-2.47, 0.58, 0.74], "As17": [-1.19, 0.65, 2.83], "As1": [-3.9, -1.44, 0.21], "As6": [-3.87, 2.62, 0.21], "Ga8": [3.46, -3.59, 0.58], "In18": [-5.41, -1.43, 2.39], "In15": [-5.37, 2.62, 2.41], "O170": [4.68, -4.7, -0.96]}, "end, those over 0.1 Å from the start": {"H264": [0.52, 0.19, 0.06], "H263": [-1.52, 0.66, -0.6], "As7": [1.6, -0.85, 0.37], "Ga5": [-2.6, 0.64, 0.55], "In24": [0.34, -1.38, 2.64], "As17": [-1.28, 0.65, 2.66], "Ga11": [3.24, 1.04, 0.66], "In21": [0.41, 2.65, 2.49], "As1": [-4.01, -1.45, 0.19], "Ga8": [3.59, -3.78, 0.56], "In18": [-5.43, -1.45, 2.39], "In15": [-5.4, 2.65, 2.47], "O170": [4.7, -4.71, -0.95]}}, "other_routes_in_r²SCAN": ["Its top lies 0.07 eV over the given one's."], "run_times": ["r²SCAN relaxation in our DFT code (262 atoms): 150 s on 16 vCPUs (AMD EPYC).", "r²SCAN single point with a search for lower states in our DFT code, 5 runs (261 to 263 atoms): 126 to 733 s each on 32 vCPUs (AMD EPYC, Intel Xeon).", "sketches of the reaction's routes from a model of springs: 2 s on 2 vCPUs (AMD EPYC).", "searches for saddles and their ends with a learned potential, and not DFT (263 atoms): 54 s on one shared H100.", "r²SCAN single point in our DFT code, 3 runs (263 atoms): 77 to 136 s each on 32 vCPUs (AMD EPYC, Intel Xeon).", "r²SCAN relaxation of a reaction's end in our DFT code, 7 runs (261 to 263 atoms): 199 to 1,439 s each on 32 vCPUs (AMD EPYC, Intel Xeon).", "r²SCAN elastic band in our DFT code, 2 runs (263 atoms): 2,103 to 2,766 s each on 32 vCPUs (AMD EPYC, Intel Xeon).", "HSE06 relaxation in our DFT code (262 atoms): 30 s on one H200.", "HSE06 single point with a search for lower states in our DFT code (262 atoms): 59 s on one H200.", "HSE06 relaxation of a reaction's end in our DFT code, 2 runs (263 atoms): 1,280 to 2,222 s each on 32 vCPUs (Intel Xeon).", "HSE06 elastic band in our DFT code (263 atoms): 27,637 s on 60 vCPUs (Intel Xeon).", "HSE06 single point with a search for lower states in our DFT code, 4 runs (261 to 263 atoms): 56 to 63 s each on one H100.", "HSE06 relaxation of a reaction's end in our DFT code (261 atoms): 38 s on one H100.", "HISS single point with a search for lower states in our DFT code, 5 runs (261 to 263 atoms): 72 to 87 s each on one H100.", "RPBE single point with a search for lower states in our DFT code, 5 runs (261 to 263 atoms): 130 to 519 s each on 32 vCPUs (AMD EPYC, Intel Xeon).", "r²SCAN+rVV10 single point with a search for lower states in our DFT code, 5 runs (261 to 263 atoms): 371 to 618 s each on 32 vCPUs (AMD EPYC 9755, Intel Xeon).", "LC-ωPBE single point with a search for lower states in our DFT code, 5 runs (261 to 263 atoms): 123 to 154 s each on one H100.", "r²SCAN displacements of hydrogen in our DFT code, 3 runs (263 atoms): 1,108 to 1,371 s each on 32 vCPUs (AMD EPYC 9755, Intel Xeon)."]}